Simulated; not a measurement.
{"formula": "ZrNiRhSi2", "space_group": "I-4m2", "property": "Bader charges", "method": {"name": "r²SCAN, with Bader's analysis of the density", "program": "our DFT code", "known_error": "In our tests on over 100 crystals, our DFT code's and VASP's mean charges of an element differed by 0.01 e in the median, and by about 0.3 e at most, in perchlorates, where our DFT code's match a calculation with all the electrons."}, "notes": ["A Bader charge is not an oxidation state: in a salt it's usually smaller, and in an alloy it also counts how the atoms share the space.", "Our own script averages the atoms' charges, and gives any maximum of the density on a bond between two like atoms of a non-metal or metalloid to those atoms.", "Electrons between the atoms, as in an electride, count as an atom's unless the density has a maximum there."], "caution": "The crystal's structure or ground state is in some doubt; see the notes after the results.", "structure": {"cell": {"a": 3.789, "c": 10.026}, "sites": [["Zr", "2a", 0, 0, 0], ["Ni", "2c", 0, 0.5, 0.25], ["Rh", "2d", 0, 0.5, 0.75], ["Si", "4e", 0, 0, 0.3848]], "relaxed_in": "r²SCAN", "starting_structure": "a calculated one from the Open Quantum Materials Database"}, "values": {"mean_charges_e": {"Zr": 1.68, "Ni": -0.34, "Rh": -1.33, "Si": 0.0}, "mean_basin_volumes_Å3": {"Zr": 14.0, "Ni": 12.4, "Rh": 18.2, "Si": 13.7}}, "ground_state": {"method": "r²SCAN", "program": "our DFT code", "energy_above_hull_meV_per_atom": 29, "magnetic_order": "antiferromagnetic", "kind_of_order_is_decided_in_this_method": false}, "notes_on_the_results": {"notes": ["The remaining notes are on the crystal's structure and ground state.", "The magnetic order is undecided, since the lowest states are too close to rank with confidence. Only some starts reach its moments, and DFT often gives such a metal moments that the real one lacks, so this one's may not be real."]}, "run_times": {"this_property": ["Our DFT code, r²SCAN single point with Bader charges (10 atoms, 600 k-points, spin-polarised): 48 s on 16 vCPUs (AMD EPYC)."]}}